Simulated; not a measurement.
{"step": "WO(OH)Cl2* → WOCl2* + OH*", "face": "W(110)", "about": "Part of a network of reactions for the thermal atomic layer deposition of W on itself. The slab was cut from the crystal at rev-vdW-DF2's lattice (a = 3.172 Å), and is 6.7 Å thick, with its lowest 50% of atoms held. In rev-vdW-DF2's tests of this slab with Cl, CO and an adatom, a finer k-mesh than the energies' moved an energy of adsorption by up to 0.04 eV (2.1%), a wider cell (where the site was the same) by 0.010 eV (0.5%), and more held layers by 0.02 eV (0.8%), where the percentages are of those energies' mean size.", "method": "Plane-wave PAW DFT in our DFT code. rev-vdW-DF2 made the structures and vibrations, from starts that learned potentials proposed, and r²SCAN+rVV10, optB88-vdW and RPBE are single points on those structures. optB88-vdW is close kin to rev-vdW-DF2, so their agreement shows little, and RPBE has no dispersion, so it binds large fragments too weakly. A star marks what is adsorbed. Each fragment is alone in its cell on a clean face, where a film that grows is crowded and rough. Energies are electronic, with no zero-point energy unless they say so. The slab is W64, with its lowest 32 atoms held, in a cell of 1.14 nm² by 25 Å, with a dipole correction. Its k-mesh is 3×3 for structures and 3×3 for energies, which are extrapolated from a Gaussian smearing of 0.2 eV. Each energy had a search for lower electronic states. rev-vdW-DF2's also tested for a magnet, and the other methods have spin only where it found one. Wavenumbers are with the slab held still, so by the reduced mass the stretch of a bond to one of its atoms is too low, by up to about half where that atom is much the lighter. Reactants and products are each at their lowest found, and apart, from runs that aren't among those timed here. Atoms count as bonded within 1.22 times the sum of their covalent radii plus 0.1 Å, and hollows of different stacking aren't told apart.", "search": "The learned potential PET-MAD began 18 scans and 40 guesses with the bonds half made, and refined the lowest, which it also tried at 24 other places. Another learned potential climbed from 32 copies of the lowest tops. DFT tried 4 of the lowest paths, and a lower one may exist. Moves between sites and conformers are taken to be faster than the step. One calculator jumped between all these structures, which is the likely cause of any warning on its trajectory's energy.", "known_errors": ["Against 15 barriers of small molecules on Ru, Rh, Ir and NiAl, derived from measurements (three are those of functionals that match molecular beams, one of them RPBE), the mean absolute error was 0.41 eV (46% of the mean size) in rev-vdW-DF2, 0.50 (55%) in r²SCAN+rVV10, 0.35 (39%) in optB88-vdW and 0.16 (18%) in RPBE. On average rev-vdW-DF2 put the 7 from the gas 0.56 eV (77%) too low, the 5 splittings on the surface 0.29 eV (31%) too low and the 3 recombinations 0.28 eV (22%) too high. In rev-vdW-DF2, 29 differences between them of over 0.2 eV (0.87 on average) were 58% off, and 86% had the right sign. So rev-vdW-DF2 missed our pass mark (0.2 eV and 25%, with differences under 50% off and 85% right in sign). RPBE met it. Trends between faces are barely tested. No measured case had a halogen, a precursor or a large ligand, or was on Mo or a silicide.", "In all 26 whole reactions that were checked against tabulated enthalpies (of metal halides, carbonyls and RuO₄), all four methods put the way from the gaseous precursor to the film too far uphill, by a mean 1.6 to 1.9 eV a molecule (47% to 57% of the mean size). Their spread doesn't show this error, and how it's shared among the steps is unknown.", "A random 162 steps were searched again on PET-MAD alone, about three times as hard and from another seed. In rev-vdW-DF2 its top was over 0.1 eV lower (about 14% of a typical barrier) in 24, and that much higher in 11. Only 10 of the lower ones were converged saddles that lead to the products, and those were at most 0.5 eV lower.", "As a test of the program alone, VASP made r²SCAN+rVV10 single points on the same structures for 1099 steps of smaller fragments without spin. Its barriers differed from our DFT code's by a mean 0.004 eV (0.6% of their mean size), and by at most 0.03."], "outcome": "The top is a saddle that was converged on DFT's forces, with a negative curvature along its mode. DFT relaxations from its two sides gave the structures before and after it. Those could stop at 0.05 eV/Å, so either may be a shelf and no true minimum.", "top_above_the_reactants_eV": {"rev-vdW-DF2": 0.68, "r²SCAN+rVV10": 0.7, "optB88-vdW": 0.72, "RPBE": 0.95, "range": "0.27 eV, 35% of their mean size (0.04 eV without RPBE)"}, "reaction_energy_eV": {"rev-vdW-DF2": -0.1, "r²SCAN+rVV10": -0.24, "optB88-vdW": -0.07, "RPBE": -0.01, "range": "0.23 eV, 219% of their mean size (0.17 eV without RPBE)", "signs": "too near zero to tell"}, "rates": {"about": "By transition-state theory, at kT/h over the highest in free energy of the top and the two sides, with no tunnelling, diffusion or count of equivalent paths. Where two fragments meet, a constant is per site, and is to be multiplied by both coverages. The adsorbate's atoms vibrate harmonically on a rigid slab, with imaginary modes and those under 50 cm⁻¹ raised to that, which understates the entropy of what is loosely bound.", "°C": [200, 300, 400], "forward": {"rev-vdW-DF2_zero_point_change_to_the_top_eV": 0.01, "rev-vdW-DF2_prefactor_over_the_top_at_300_°C_per_s": "1.6e+12", "log10_rate_constant_per_s": {"rev-vdW-DF2": [4.9, 6.1, 7.0], "r²SCAN+rVV10": [4.7, 6.0, 6.9], "optB88-vdW": [4.5, 5.8, 6.8], "RPBE": [2.0, 3.8, 5.0], "range": [2.9, 2.3, 2.0], "range_without_RPBE": [0.4, 0.3, 0.2]}}, "backward": {"rev-vdW-DF2_zero_point_change_to_the_top_eV": -0.01, "rev-vdW-DF2_prefactor_over_the_top_at_300_°C_per_s": "2.1e+12", "log10_rate_constant_per_s": {"rev-vdW-DF2": [4.1, 5.5, 6.5], "r²SCAN+rVV10": [2.5, 4.2, 5.4], "optB88-vdW": [4.0, 5.5, 6.5], "RPBE": [2.2, 3.9, 5.2], "range": [1.9, 1.6, 1.3], "range_without_RPBE": [1.6, 1.3, 1.1]}}}, "in_rev-vdW-DF2": {"apart": {"WO(OH)Cl2*": "W to 4 W; Cl to 1 W (×2); O to 1 W", "WOCl2*": "W to 4 W; Cl to 1 W; O to 2 W", "OH*": "O to 3 W"}, "along_the_path": {"before": {"eV_against_the_top_on_the_structures_mesh": -0.56, "parting_W1–O4_Å": 2.03, "bonded": "W to 4 W; Cl to 1 W (×2); O to 1 W (×2)"}, "top": {"eV_against_the_top_on_the_structures_mesh": 0.0, "parting_W1–O4_Å": 2.48, "bonded": "W to 4 W; Cl to 1 W (×2); O to 2 W; O to 1 W"}, "after": {"eV_against_the_top_on_the_structures_mesh": -1.38, "parting_W1–O4_Å": 3.48, "bonded": "W to 4 W; Cl to 3 W; Cl to 1 W; O to 3 W; O to 1 W"}}, "at_the_top": {"bonds_to_the_slab_Å": {"W1–W(s)": [2.58, 2.66, 2.85, 3.01], "Cl2–W(s)": [2.58], "Cl3–W(s)": [2.56], "O4–W(s)": [2.22, 2.28], "O6–W(s)": [2.01]}, "own_bonds_Å": {"W1–Cl2": 2.41, "W1–Cl3": 2.46, "W1–O4": 2.48, "O4–H5": 0.99, "W1–O6": 1.89}, "bader_charge_e": -1.65, "bader_charges_e": {"W1": 1.11, "Cl2": -0.53, "Cl3": -0.59, "O4": -1.17, "H5": 0.57, "O6": -1.04}, "work_function_eV": {"clean": 5.02, "with_it": 4.83}, "d_band_centre_of_the_bonded_atoms_when_clean_eV": 0.0, "largest_move_of_a_slab_atom_Å": 0.18, "wavenumbers_cm-1": "132i 65 83 88 118 137 160 174 190 271 286 314 378 404 622 760 865 3320", "structure_Å": "W1 0.00 0.00 2.03; Cl2 -1.59 -1.73 2.58; Cl3 -1.82 1.51 2.68; O4 2.05 1.37 1.82; H5 2.40 0.53 2.21; O6 1.51 -1.13 2.15; W(s) -1.14 -1.37 0.06; W(s) -1.95 1.29 0.13; W(s) 1.65 -1.39 0.16; W(s) 0.79 1.37 -0.02; W(s) 3.51 1.28 0.06"}}, "notes": ["Past the top further bonds part, to give WOCl* + OH* + Cl*, so the path doesn't end at the equation's products, and any backward rate follows only from detailed balance."], "run_times": ["a search for a fragment's poses with the learned potential PET-MAD (70 atoms): 391 s on 16 vCPUs (AMD EPYC).", "a search for a step's saddles with the learned potential PET-MAD (70 atoms): 1,035 s on 16 vCPUs (AMD EPYC).", "rev-vdW-DF2 search for a saddle and its ends in our DFT code, with the learned potential PET-MAD choosing the steps, 2 runs (70 atoms): 1,404 to 5,032 s each on 16 vCPUs (AMD EPYC, Intel Xeon).", "rev-vdW-DF2 relaxation of a slab in our DFT code (64 atoms): 78 s on 16 vCPUs (Intel Xeon).", "rev-vdW-DF2 single point on a slab in our DFT code, with a search for lower electronic states, 3 runs (64 to 70 atoms): 122 to 656 s each on 16 vCPUs (AMD EPYC, Intel Xeon).", "r²SCAN+rVV10 single point on a slab in our DFT code, with a search for lower electronic states, 2 runs (64 to 70 atoms): 151 to 163 s each on 16 vCPUs (AMD EPYC).", "optB88-vdW single point on a slab in our DFT code, with a search for lower electronic states, 2 runs (64 to 70 atoms): 45 to 138 s each on 16 vCPUs (AMD EPYC, Intel Xeon).", "RPBE single point on a slab in our DFT code, with a search for lower electronic states, 2 runs (64 to 70 atoms): 29 to 97 s each on 16 vCPUs (AMD EPYC, Intel Xeon).", "searches for saddles and their ends with a learned potential, and not DFT (70 atoms): 19 s on one shared H100.", "rev-vdW-DF2 force constants of an adsorbate by finite differences in our DFT code (70 atoms): 946 s on 16 vCPUs (AMD EPYC)."]}